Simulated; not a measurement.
{"formula": "CaNi2TeO6", "space_group": "R3", "property": "refractive index and optical absorption", "method": {"name": "r²SCAN+U by independent particles, moved to HSE06's gap, without excitons, local fields, phonons or spin–orbit coupling", "program": "dft", "known_error": "We have no test on magnets, and in our tests on 54 other crystals with direct gaps over 1.2 eV, it missed the refractive index measured below the gap by 3% on average."}, "notes": ["In a magnet one shift for all transitions is crude, and those within an ion's own shell, which colour many such crystals, are missing. If p, d or f levels of Te form a band edge, spin–orbit coupling mixes them, which can brighten a weak or forbidden transition, though not one that parity forbids, and can shrink the spread between polarisations.", "The onsets share the error of HSE06's gap. In our tests on 44 magnetic insulators of 3d metals, HSE06 missed the measured gap, mostly an edge of absorption, by 0.7 eV on average, and was usually too wide.", "The remaining notes are on the crystal's structure and ground state.", "In our tests on oxides of divalent Mn or Ni, the gap in r²SCAN with a U was mostly too narrow, by up to 1.8 eV.", "r²SCAN+U can choose the wrong magnetic order, or give one to a crystal that really has none."], "structure": {"cell": {"a": 5.256, "c": 14.368}, "sites": [["Ca", "3a", 0, 0, 0], ["Ni", "3a", 0, 0, 0.2049], ["Ni", "3a", 0, 0, 0.7139], ["Te", "3a", 0, 0, 0.5161], ["O", "9b", 0.0182, 0.3406, 0.1165], ["O", "9b", 0.0722, 0.7042, 0.2709]], "relaxed_in": "r²SCAN+U (U = 2.4 eV on Ni)", "starting_structure": "a calculated one from the Alexandria database"}, "values": {"refractive_index_at_long_wavelengths": 1.96, "electronic_permittivity": 3.84, "refractive_index_at_589_nm": 2.0, "refractive_index_at_589_nm_by_polarisation": {"across c": 2.01, "along c": 1.99}, "birefringence_at_long_wavelengths": 0.016, "birefringence_at_589_nm": 0.016, "abbe_number": 31, "onset_of_direct_absorption_at_1_per_μm_eV": 4.4, "onset_above_band_gap_eV": 0.5, "onset_of_direct_absorption_at_10_per_μm_eV": 4.6, "direct_absorption_at_589_nm_per_μm": 0, "efficiency_of_an_ideal_solar_cell_0.5_μm_thick_by_direct_absorption_percent": 0.0}, "ground_state": {"method": "r²SCAN+U", "program": "dft", "energy_above_hull_meV_per_atom": 18, "magnetic_order": "ferrimagnetic"}, "notes_on_the_results": {"notes": ["Every transition is moved up by 1.03 eV, which makes the least direct gap 4.01 eV, as in HSE06. The band gap in HSE06 is 3.90 eV, and without a phonon or the flip of a spin nothing is absorbed between the two.", "The transition across r²SCAN+U's least direct gap, at Γ, is weak: its Kane energy 2|p|²/m is 0.23 eV, as a mean over polarisations (0.34 across c and 0.00 along c). That is summed over the 2 transitions within about 0.03 eV of the lowest. The first transition at that point whose mean Kane energy is 1 eV or more lies 0.69 eV higher.", "Direct absorption that is under 1 per μm, but can still matter in a thick piece, begins at the least direct gap of 4.01 eV.", "Some polarisation reaches 1 per μm at 4.36 eV, and at 4.45 eV all of them do, a spread of 0.09 eV. By axis, it is first reached at 4.36 eV across c and 4.45 eV along c.", "Up to 11 eV, the mean ε₂, smoothed, has a peak of 3.0 at 6.7 eV.", "The remaining notes are on the crystal's structure and ground state.", "Its opposed Ni moments are equal, as in an antiferromagnet, and it counts as ferrimagnetic only because no symmetry relates their sites."]}, "run_times": {"this_property": ["HSE06 single point with band energies (10 atoms, 4×4×4 k-mesh, bands at 3 k-points, spin-polarised): 41 s on 16 vCPUs (AMD EPYC).", "r²SCAN+U single point with independent-particle optics, 2 runs (10 atoms, 7×7×7 k-mesh, spin-polarised): 89 s (1 k-point for the optics, 31 empty bands) and 20 min (43 empty bands) on 4 vCPUs (AMD EPYC).", "Together these used 98 vCPU-minutes."]}}